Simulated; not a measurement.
{"step": "Al(N(CH3)2)(Cp)* → Al(Cp)* + N(CH3)2*", "abbreviations": {"Cp": "cyclopentadienyl, C5H5"}, "face": "η₂-CuAl(001)", "about": "Part of a network of reactions for the thermal atomic layer deposition of CuAl on itself. The slab was cut from the crystal at rev-vdW-DF2's lattice (a = 12.064, b = 4.085, c = 6.914 Å), and is 11.3 Å thick, with its lowest 70% of atoms held and Al and Cu outermost. That cell is monoclinic, with β = 124.9°. In rev-vdW-DF2 it had the lowest surface energy of 43 endings of 6 low-index faces that aren't polar, each in its smallest cell, at chemical potentials midway between those of the film's equilibria with its two neighbouring solids. In rev-vdW-DF2's tests of this slab with Cl, CO and an adatom, a finer k-mesh than the energies' moved an energy of adsorption by up to 0.02 eV (1.6%), a wider cell (where the site was the same) by 0.01 eV (1.1%), and more held layers by 0.05 eV (3.6%), where the percentages are of those energies' mean size. The film is taken to be this form of the crystal, though it may grow in another, or be amorphous.", "method": "Plane-wave PAW DFT in our DFT code. rev-vdW-DF2 made the structures and vibrations, from starts that learned potentials proposed, and r²SCAN+rVV10, optB88-vdW and RPBE are single points on those structures. optB88-vdW is close kin to rev-vdW-DF2, so their agreement shows little, and RPBE has no dispersion, so it binds large fragments too weakly. A star marks what is adsorbed. Each fragment is alone in its cell on a clean face, where a film that grows is crowded and rough. Energies are electronic, with no zero-point energy unless they say so. The slab is Al60Cu55, with its lowest 80 atoms held, in a cell of 1.23 nm² by 30 Å, with a dipole correction. Its k-mesh is 2×2 shifted for structures and 3×3 shifted for energies, which are extrapolated from a Gaussian smearing of 0.2 eV. Each energy had a search for lower electronic states. rev-vdW-DF2's also tested for a magnet, and the other methods have spin only where it found one. Wavenumbers are with the slab held still, so by the reduced mass the stretch of a bond to one of its atoms is too low, by up to about half where that atom is much the lighter. Reactants and products are each at their lowest found, and apart, from runs that aren't among those timed here. Atoms count as bonded within 1.22 times the sum of their covalent radii plus 0.1 Å, and hollows of different stacking aren't told apart.", "search": "The learned potential PET-MAD began 18 scans and 40 guesses with the bonds half made, and refined the lowest, which it also tried at 24 other places. Another learned potential climbed from 32 copies of the lowest tops. DFT tried 4 of the lowest paths, and a lower one may exist. Moves between sites and conformers are taken to be faster than the step. One calculator jumped between all these structures, which is the likely cause of any warning on its trajectory's energy.", "known_errors": ["Against 15 barriers of small molecules on Ru, Rh, Ir and NiAl, derived from measurements (three are those of functionals that match molecular beams, one of them RPBE), the mean absolute error was 0.41 eV (46% of the mean size) in rev-vdW-DF2, 0.50 (55%) in r²SCAN+rVV10, 0.35 (39%) in optB88-vdW and 0.16 (18%) in RPBE. On average rev-vdW-DF2 put the 7 from the gas 0.56 eV (77%) too low, the 5 splittings on the surface 0.29 eV (31%) too low and the 3 recombinations 0.28 eV (22%) too high. In rev-vdW-DF2, 29 differences between them of over 0.2 eV (0.87 on average) were 58% off, and 86% had the right sign. So rev-vdW-DF2 missed our pass mark (0.2 eV and 25%, with differences under 50% off and 85% right in sign). RPBE met it. Trends between faces are barely tested. No measured case had a halogen, a precursor or a large ligand, or was on Mo or a silicide.", "In all 26 whole reactions that were checked against tabulated enthalpies (of metal halides, carbonyls and RuO₄), all four methods put the way from the gaseous precursor to the film too far uphill, by a mean 1.6 to 1.9 eV a molecule (47% to 57% of the mean size). Their spread doesn't show this error, and how it's shared among the steps is unknown.", "A random 162 steps were searched again on PET-MAD alone, about three times as hard and from another seed. In rev-vdW-DF2 its top was over 0.1 eV lower (about 14% of a typical barrier) in 24, and that much higher in 11. Only 10 of the lower ones were converged saddles that lead to the products, and those were at most 0.5 eV lower.", "As a test of the program alone, VASP made r²SCAN+rVV10 single points on the same structures for 1099 steps of smaller fragments without spin. Its barriers differed from our DFT code's by a mean 0.004 eV (0.6% of their mean size), and by at most 0.03."], "outcome": "In DFT a rough band between a minimum of the reactants and one of the products showed no saddle above both, so the top is the highest minimum on it.", "top_above_the_reactants_eV": {"rev-vdW-DF2": 0.78, "r²SCAN+rVV10": 0.84, "optB88-vdW": 0.82, "RPBE": 0.53, "range": "0.31 eV, 42% of their mean size (0.06 eV without RPBE)"}, "reaction_energy_eV": {"rev-vdW-DF2": 0.59, "r²SCAN+rVV10": 0.83, "optB88-vdW": 0.59, "RPBE": 0.16, "range": "0.67 eV, 124% of their mean size (0.24 eV without RPBE)", "signs": "agree"}, "rates": {"about": "By transition-state theory, at kT/h over the highest in free energy of the top and the two sides, with no tunnelling, diffusion or count of equivalent paths. Where two fragments meet, a constant is per site, and is to be multiplied by both coverages. The adsorbate's atoms vibrate harmonically on a rigid slab, with imaginary modes and those under 50 cm⁻¹ raised to that, which understates the entropy of what is loosely bound.", "°C": [200, 300, 400], "forward": {"rev-vdW-DF2_zero_point_change_to_the_top_eV": -0.04, "rev-vdW-DF2_prefactor_over_the_top_at_300_°C_per_s": "2.5e+14", "log10_rate_constant_per_s": {"rev-vdW-DF2": [6.4, 7.9, 9.0], "r²SCAN+rVV10": [5.2, 6.8, 8.0], "optB88-vdW": [6.0, 7.6, 8.7], "RPBE": [9.1, 10.1, 10.9], "range": [3.9, 3.3, 2.9], "range_without_RPBE": [1.2, 1.1, 1.0]}}, "backward": {"rev-vdW-DF2_zero_point_change_to_the_top_eV": -0.02, "rev-vdW-DF2_prefactor_over_the_top_at_300_°C_per_s": "3.3e+13", "log10_rate_constant_per_s": {"rev-vdW-DF2": [11.6, 12.0, 12.3], "r²SCAN+rVV10": [13.0, 13.1, 13.1], "optB88-vdW": [11.3, 11.8, 12.1], "RPBE": [9.8, 10.5, 11.0], "range": [3.2, 2.6, 2.1], "range_without_RPBE": [1.7, 1.3, 1.0]}}}, "in_rev-vdW-DF2": {"apart": {"Al(N(CH3)2)(Cp)*": "Al to 3 Al and 2 Cu; N to 1 Al", "Al(Cp)*": "Al to 3 Al and 1 Cu", "N(CH3)2*": "N to 2 Al"}, "along_the_path": {"before": {"eV_against_the_top_on_the_structures_mesh": -0.62, "parting_Al1–N6_Å": 2.02, "bonded": "Al to 2 Al and 1 Cu; N to 1 Al"}, "top": {"eV_against_the_top_on_the_structures_mesh": 0.0, "parting_Al1–N6_Å": 4.04, "bonded": "Al to 1 Al and 1 Cu; N to 1 Al"}, "after": {"eV_against_the_top_on_the_structures_mesh": 0.0, "parting_Al1–N6_Å": 4.04, "bonded": "Al to 1 Al and 1 Cu; N to 1 Al"}}, "at_the_top": {"bonds_to_the_slab_Å": {"Al1–Cu(s)": [2.36], "Al1–Al(s)": [2.76], "N6–Al(s)": [1.85]}, "own_bonds_Å": {"C2–N6": 1.45, "N6–C7": 1.44, "Al1–C11": 2.27, "Al1–C13": 2.27, "C11–C13": 1.42, "Al1–C15": 2.26, "C13–C15": 1.42, "Al1–C17": 2.27, "C15–C17": 1.43, "Al1–C19": 2.28, "C11–C19": 1.43, "C17–C19": 1.42}, "bader_charge_e": -0.37, "bader_charges_e": {"Al1": 1.23, "C2": 0.34, "N6": -1.36, "C7": 0.34, "C11": -0.23, "C13": -0.2, "C15": -0.23, "C17": -0.22, "C19": -0.21}, "work_function_eV": {"clean": 4.09, "with_it": 3.57}, "d_band_centre_of_the_bonded_atoms_when_clean_eV": -3.45, "largest_move_of_a_slab_atom_Å": 0.38, "wavenumbers_cm-1": "32 42 47 65 72 84 93 96 120 186 216 239 241 245 278 296 423 505 578 585 784 789 810 835 839 876 883 949 1002 1004 1045 1051 1059 1061 1099 1112 1152 1223 1246 1338 1338 1372 1397 1403 1414 1414 1417 1431 1445 2691 2709 2867 2875 2969 2977 3120 3129 3136 3143 3153", "structure_Å": "Al1 0.00 0.00 2.07; C2 -1.03 5.14 2.62; H3 -2.07 5.16 2.26; H4 -1.04 5.10 3.73; H5 -0.57 6.13 2.35; N6 -0.31 4.03 2.06; C7 1.03 3.96 2.61; H8 1.01 3.93 3.72; H9 1.56 3.06 2.25; H10 1.65 4.85 2.33; C11 0.14 0.50 4.28; H12 0.99 1.07 4.67; C13 -1.06 1.06 3.77; H14 -1.28 2.12 3.65; C15 -1.88 -0.02 3.32; H16 -2.86 0.07 2.86; C17 -1.18 -1.24 3.56; H18 -1.54 -2.24 3.31; C19 0.07 -0.92 4.16; H20 0.84 -1.63 4.43; Al(s) 1.34 -1.28 0.03; Cu(s) 0.32 1.07 -0.02; Al(s) -0.68 3.39 0.36"}}, "run_times": ["a search for a fragment's poses with the learned potential PET-MAD (135 atoms): 1,629 s on 16 vCPUs (Intel Xeon).", "a search for a step's saddles with the learned potential PET-MAD (135 atoms): 3,627 s on 16 vCPUs (Intel Xeon).", "rev-vdW-DF2 search for a saddle and its ends in our DFT code, with the learned potential PET-MAD choosing the steps, 2 runs (135 atoms): 375 to 4,160 s each on 16 vCPUs (Intel Xeon).", "rev-vdW-DF2 relaxation of a slab in our DFT code (115 atoms): 109 s on 16 vCPUs (Intel Xeon).", "rev-vdW-DF2 single point on a slab in our DFT code, with a search for lower electronic states, 3 runs (115 to 135 atoms): 36 to 645 s each on 16 vCPUs (AMD EPYC, Intel Xeon).", "r²SCAN+rVV10 single point on a slab in our DFT code, with a search for lower electronic states, 2 runs (115 to 135 atoms): 228 to 749 s each on 16 vCPUs (AMD EPYC, Intel Xeon).", "optB88-vdW single point on a slab in our DFT code, with a search for lower electronic states, 2 runs (115 to 135 atoms): 87 to 135 s each on 16 vCPUs (AMD EPYC, Intel Xeon).", "RPBE single point on a slab in our DFT code, with a search for lower electronic states, 2 runs (115 to 135 atoms): 85 to 117 s each on 16 vCPUs (AMD EPYC, Intel Xeon).", "searches for saddles and their ends with a learned potential, and not DFT (135 atoms): 21 s on one shared H100.", "rev-vdW-DF2 force constants of an adsorbate by finite differences in our DFT code, 4 runs (135 atoms): 1,028 to 2,120 s each on 16 vCPUs (AMD EPYC, Intel Xeon)."]}